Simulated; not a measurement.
{"formula": "NdS2", "space_group": "P2_1/c", "property": "lattice thermal conductivity", "of": {"temperature_K": 600}, "method": {"name": "the phonons' Boltzmann equation with three-phonon, four-phonon and isotope scattering, and wave-like tunnelling between branches, on forces from r²SCAN", "program": "Our DFT code, phono3py 4.13 and FourPhonon 1.3, with our own scripts for the force constants", "known_error": "In our test of r²SCAN near 300 K on 7 crystals with such strongly damped phonons, it was typically a factor of 1.4 from the measured value, and mostly too low."}, "notes": ["The conductivity is a mean over directions, for the perfect lattice as it is at 0 K, whether or not that survives to this temperature.", "The force constants were fitted to the forces in 118 randomly displaced supercells, with Born charges found by perturbation theory in our DFT code with r²SCAN.", "The strongest bonds set the cubic forces' share, which says little of a loosely held atom.", "The carriers' medians are weighted by the heat that each mode carries, and that of the free path needn't be the product of the other two. These medians follow whichever modes still carry the heat, so more scattering can raise them.", "Branches are counted from the lowest at each wavevector.", "The phonons' mesh has 735 wavevectors, and a listed mode's share of the heat is that of all its equivalent wavevectors together. The modes nearest Γ also stand for the longer waves that the mesh misses, so their shares, and those of the lowest frequencies, depend on the mesh.", "Tunnelling between branches is in the conductivity, and is left out of the shares of the heat and of the medians.", "The 4f levels of Nd, which scatter phonons and hold heat in a real crystal, are left out.", "An element's sites are numbered in the order in which the structure lists them.", "Wavevectors q are in the reciprocal axes of the conventional cell.", "Our tests of these vibrations against measurement had no crystal with a partly filled 4f shell in the core.", "The remaining notes are on the crystal's structure and ground state.", "Nd is calculated as trivalent, with its 4f electrons held in the core, so their moment and levels are left out. Its PAW file is pslibrary's, regenerated with an added f projector that was set by agreement with VASP."], "caution": "Some of these results are doubtful; see the notes after them.", "values": {"conductivity_W_per_m_K": 1.6, "conductivity_by_axis_W_per_m_K": {"a": 1.5, "b": 1.7, "c": 1.6}, "principal_conductivities_W_per_m_K": [1.4, 1.7, 1.7], "isotopically_pure_conductivity_W_per_m_K": 1.6, "conductivity_in_100_nm_grains_W_per_m_K": 1.3, "conductivity_by_axis_within_one_100_nm_grain_W_per_m_K": {"a": 1.2, "b": 1.4, "c": 1.3}, "frequency_below_which_heat_is_carried_in_100_nm_grains_cm-1": {"50%": 63, "90%": 145}, "percent_of_heat_by_the_lowest_three_branches_in_100_nm_grains": 58, "lattice_thermal_diffusivity_mm2_per_s": 0.87, "isochoric_heat_capacity_MJ_per_m3_K": 1.83, "heat_carriers": {"median_free_path_nm": 9.7, "median_speed_km_per_s": 2.5, "median_lifetime_ps": 3.8, "percent_of_heat_capacity_that_carries_half_the_heat": 1.1}, "frequency_below_which_heat_is_carried_cm-1": {"50%": 52, "90%": 136}, "percent_of_heat_by_frequency_cm-1": {"0 to 25": 12, "25 to 50": 35, "50 to 75": 19, "75 to 100": 12, "100 to 125": 10, "125 to 150": 5, "150 to 175": 1, "175 to 200": 1, "200 to 225": 1, "over 225": 4}, "percent_of_heat_by_branch": {"1": 21, "2": 21, "3": 23, "4": 3, "5": 2, "6": 1, "7 to 36": 28}, "modes_that_carry_the_most_heat": [{"branch": 3, "at": "q = (1/7, 0, 0)", "equivalent_wavevectors": 2, "frequency_cm-1": 32, "speed_km_per_s": 5.3, "lifetime_ps": 26, "percent_of_heat": 4.3}, {"branch": 3, "at": "q = (0, 1/15, 0)", "equivalent_wavevectors": 2, "frequency_cm-1": 27, "speed_km_per_s": 4.9, "lifetime_ps": 21, "percent_of_heat": 2.6}, {"branch": 3, "at": "q = (0, 0, 1/7)", "equivalent_wavevectors": 2, "frequency_cm-1": 30, "speed_km_per_s": 4.9, "lifetime_ps": 17, "percent_of_heat": 2.5}, {"branch": 2, "at": "q = (0, 1/15, 1/7)", "equivalent_wavevectors": 4, "frequency_cm-1": 23, "speed_km_per_s": 2.8, "lifetime_ps": 32, "percent_of_heat": 2.4}, {"branch": 3, "at": "q = (1/7, 1/15, 0)", "equivalent_wavevectors": 4, "frequency_cm-1": 41, "speed_km_per_s": 4.9, "lifetime_ps": 9.2, "percent_of_heat": 2.1}, {"branch": 3, "at": "q = (1/7, 0, 1/7)", "equivalent_wavevectors": 2, "frequency_cm-1": 43, "speed_km_per_s": 5.0, "lifetime_ps": 13, "percent_of_heat": 1.6}, {"branch": 1, "at": "q = (1/7, 1/15, 0)", "equivalent_wavevectors": 4, "frequency_cm-1": 22, "speed_km_per_s": 2.8, "lifetime_ps": 18, "percent_of_heat": 1.4}, {"branch": 1, "at": "q = (0, 0, 1/7)", "equivalent_wavevectors": 2, "frequency_cm-1": 15, "speed_km_per_s": 2.6, "lifetime_ps": 30, "percent_of_heat": 1.2}], "heat_capacity_weighted_anharmonic_linewidth_percent_of_frequency": 4.1, "cubic_forces_at_classical_thermal_displacements_percent_of_harmonic": 23, "four_phonon_percent_of_heat_carrying_phonons_scattering": 10, "tunnelling_percent_of_conductivity": 13}, "structure": {"cell": {"a": 8.13, "b": 4.052, "c": 8.074, "beta": 90.05}, "sites": [["Nd", "4e", 0.2244, 0.2099, 0.3704], ["S", "4e", 0.1328, 0.7383, 0.1255], ["S", "4e", 0.4973, 0.6545, 0.3928]], "relaxed_in": "r²SCAN", "starting_structure": "a calculated one from the Materials Project"}, "ground_state": {"method": "r²SCAN", "program": "our DFT code", "energy_above_hull_meV_per_atom": 0, "magnetic_order_without_4f_moments": "none"}, "notes_on_the_results": {"notes": ["The direction of the lowest principal value lies 30° from a.", "The conductivity would be 10% higher without four-phonon scattering, and unchanged in the relaxation-time approximation.", "Our own correction for the longest sound waves, which phono3py's mesh samples poorly, gives 11% of the conductivity.", "The grains' walls are taken to scatter every phonon. The conductivity in grains includes 0.21 W/(m K) of tunnelling, which was calculated again with the walls' scattering added to the modes' widths. The values by axis within one grain include tunnelling.", "Tunnelling isn't calculated again for the mean values without four-phonon scattering and with one isotope of each element, but is held at 0.21 W/(m K).", "By the fitted force constants, the lowest optical mode at Γ is 69 cm⁻¹, moving the atoms mostly along b, with 95% of its kinetic energy on Nd; and the lowest mode of the waves that double the cell, at q = (1/2, 0, 0), is 48 cm⁻¹, moving the atoms mostly along c, with 83% of its kinetic energy on Nd and 17% on S (17% on S1). A mode can be low because its atoms are heavy, so these shares needn't show which atom is held most loosely.", "At 600 K its phonons are strongly damped. Heat then also shifts their frequencies, which is left out, and can change the value by a third or more.", "A separate calculation of its harmonic spectrum, by frozen waves, found no imaginary mode at its own wavevectors.", "The remaining notes are on the crystal's structure and ground state.", "At its size, the gap in r²SCAN is typically 20 to 40% too narrow, by our tests, and can be under half the real one."]}, "run_times": {"this_property": ["Drawing of randomly displaced supercells: 2 s on 4 vCPUs (AMD EPYC).", "Our DFT code, r²SCAN single point, 32 runs: from 19 s (48 atoms, 4 k-points) to 26 s (36 atoms, 2×2×2 k-mesh) on 4 vCPUs (AMD EPYC), summing to 12 min.", "Our DFT code, r²SCAN single point, 90 runs: from 7 s (60 atoms, 4 k-points) to 23 s (60 atoms, 12 k-points) on 16 vCPUs (AMD EPYC), summing to 20 min.", "Our DFT code, r²SCAN DFPT permittivity and Born charges with their ground state (12 atoms, 80 k-points, 160-point k-mesh for the field's response in a reduced basis, 896-point k-mesh for the sum of the electric susceptibility): 2.2 min on 16 vCPUs (AMD EPYC).", "phono3py and FourPhonon, phonon Boltzmann transport with three-phonon scattering and randomly sampled four-phonon processes, after a fit of force constants to given forces (12 atoms, 735 three-phonon q-points): 6.4 min on 16 vCPUs (AMD EPYC).", "Together these used 8.4 vCPU-hours."]}}